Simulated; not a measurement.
{"formula": "NaTl2GaF6", "space_group": "Fm-3m", "property": "effective masses", "method": {"name": "r²SCAN without spin–orbit coupling or phonons, as the bare bands' conductivity masses, averaged over each edge's carriers at 300 K", "program": "The DFT code and BoltzTraP2 26.3.1", "known_error": "Without spin–orbit coupling, masses in compounds of Tl, Pb, Bi, Po or At can be far off, and in our tests on two lead chalcogenides were about four times the measured ones or more."}, "notes": ["The distance to the next band is the least at one k-point, among the states within 0.1 eV of the edge.", "Spin–orbit coupling on its heavy atoms can change the masses markedly.", "The remaining notes are on the crystal's structure and ground state.", "Without spin–orbit coupling, the gap in r²SCAN of a halide of Tl or Pb is typically about 10% too narrow.", "With spin–orbit coupling a gap in r²SCAN is usually too narrow, so it needn't be nearer the real one than the gap without."], "structure": {"cell": {"a": 8.404}, "sites": [["Na", "4a", 0, 0, 0], ["Tl", "8c", 0.25, 0.25, 0.25], ["Ga", "4b", 0.5, 0.5, 0.5], ["F", "24e", 0.2733, 0, 0]], "relaxed_in": "r²SCAN", "starting_structure": "a calculated one from the Materials Project"}, "values": {"electron_mass_mₑ": 0.51, "electron_density_of_states_mass_mₑ": 1.2, "effective_density_of_conduction_states_at_300_K_per_cm3": 3.2e+19, "conduction_bottom_at": "X", "distance_to_the_next_conduction_band_eV": 1.15, "hole_mass_mₑ": 1.9, "hole_density_of_states_mass_mₑ": 11, "effective_density_of_valence_states_at_300_K_per_cm3": 8.8e+20, "valence_top_at": "X", "distance_to_the_next_valence_band_eV": 0.0}, "ground_state": {"method": "r²SCAN", "program": "dft", "energy_above_hull_meV_per_atom": 0, "magnetic_order": "none"}, "run_times": {"this_property": ["r²SCAN single point with band energies, 3 runs (10 atoms, 4×4×4 k-mesh): from 6 s (bands at 20 k-points) to 21 s (bands at 99 k-points) on 4 vCPUs (Intel Xeon), summing to 37 s.", "r²SCAN single point with band energies, 3 runs (10 atoms, 4×4×4 k-mesh): from 4 s (bands at 240 k-points) to 10 s (bands at 320 k-points) on 16 vCPUs, summing to 21 s.", "BoltzTraP2, band interpolation and Boltzmann transport (10 atoms, 3 bands, 420 irreducible k-points): 10 s on 4 vCPUs (Intel Xeon).", "Together these used 8.7 vCPU-minutes."]}}